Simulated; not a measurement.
{"formula": "SrGeO3", "space_group": "P-1", "property": "point defect", "of": {"defect": "C on O's site", "site": ["O", "2i", 0.3148, 0.6288, 0.6745]}, "method": {"name": "r²SCAN supercell at one k-point, searched from several starting structures in PBEsol, relaxed in VASP, given its energies by single points in our DFT code, corrected for its size, and set against HSE06's band edges", "program": "VASP 6.6.1 for the supercells' structures, with our DFT code for their energies, our DFT code for the band edges and the permittivity, and pydefect 0.10.1 for the correction", "known_error": "Twenty-four acceptors' levels were 0.26 eV from measured ones on average, and mostly too deep; formation energies were 0.5 eV off for Schottky and Frenkel pairs, nearly all in halides, and a like calculation of neutral oxygen vacancies was 0.8 eV off. All those tests but the oxygen vacancies' had VASP's energies for the supercells, and not our DFT code's. The cells weren't relaxed again in our DFT code, which would usually change the energies only slightly. A capture's relaxation and emission peak are more sensitive to that."}, "notes": ["Charges from +4 to −2 were calculated, in a supercell of 120 atoms whose images lie 11.7 Å apart. There, at one mean-value k-point, away from Γ, VASP relaxed 24 defect structures with PBEsol, and then, with r²SCAN, the best at each charge that the defect held. A relaxation stops, often at its first step in the second functional, once it is predicted to gain under 4 meV more in the first or 8 meV in the second, and that gain is counted. One that runs out of steps may have up to 50 meV left. The size correction (after Kumagai and Oba) uses a static permittivity of 8.2 to 10.4 by axis. Of three sites it is on the one that is lowest at a charge of −2, by 1.81 and 3.02 eV in PBEsol. Its other charges were started only there, and on another site its levels may differ. Of the 18 sites that O has, only three were calculated.", "The remaining notes are on the crystal's structure and ground state.", "The gap in r²SCAN is typically 20 to 30% too narrow, by our tests."], "structure": {"cell": {"a": 8.664, "b": 9.956, "c": 11.178, "alpha": 73.93, "beta": 89.95, "gamma": 77.87}, "sites": [["Sr", "2i", 0.0681, 0.1484, 0.1562], ["Sr", "2i", 0.1011, 0.1488, 0.5155], ["Sr", "2i", 0.2483, 0.4979, 0.0105], ["Sr", "2i", 0.2486, 0.5023, 0.5087], ["Sr", "2i", 0.4153, 0.8501, 0.3371], ["Sr", "2i", 0.4237, 0.8425, 0.9858], ["Ge", "2i", 0.0032, 0.4952, 0.7507], ["Ge", "2i", 0.1056, 0.7909, 0.2165], ["Ge", "2i", 0.2406, 0.2034, 0.861], ["Ge", "2i", 0.2546, 0.7949, 0.7108], ["Ge", "2i", 0.4, 0.2037, 0.359], ["Ge", "2i", 0.4972, 0.5068, 0.7487], ["O", "2i", 0.0037, 0.5866, 0.86], ["O", "2i", 0.0426, 0.4141, 0.4035], ["O", "2i", 0.0774, 0.8963, 0.635], ["O", "2i", 0.0903, 0.1094, 0.8434], ["O", "2i", 0.1234, 0.6265, 0.178], ["O", "2i", 0.1308, 0.7631, 0.3757], ["O", "2i", 0.1849, 0.3684, 0.7403], ["O", "2i", 0.2308, 0.8965, 0.1409], ["O", "2i", 0.2436, 0.76, 0.8708], ["O", "2i", 0.2507, 0.2393, 0.0035], ["O", "2i", 0.2732, 0.1024, 0.3294], ["O", "2i", 0.3148, 0.6288, 0.6745], ["O", "2i", 0.3675, 0.2398, 0.5009], ["O", "2i", 0.3836, 0.3672, 0.2382], ["O", "2i", 0.4015, 0.8937, 0.6467], ["O", "2i", 0.42, 0.0971, 0.8444], ["O", "2i", 0.4539, 0.5865, 0.3588], ["O", "2i", 0.4949, 0.4154, 0.903]], "relaxed_in": "r²SCAN", "starting_structure": "a measured one from the Crystallography Open Database"}, "values": {"host_band_gap_eV": 5.25, "stable_charges": null, "transition_levels": [{"charges": "+4/+2", "above_valence_band_eV": 1.75, "below_conduction_band_eV": 3.5}, {"charges": "+2/+1", "above_valence_band_eV": 2.88, "below_conduction_band_eV": 2.37}, {"charges": "+1/0", "above_valence_band_eV": null, "below_conduction_band_eV": null}, {"charges": "0/-1", "above_valence_band_eV": 2.99, "below_conduction_band_eV": 2.26}, {"charges": "-1/-2", "above_valence_band_eV": 3.75, "below_conduction_band_eV": 1.5}], "formation_energy_with_fermi_level_at_valence_band_top_eV": {"+4": -4.92, "+3": -2.77, "+2": null, "+1": null, "0": 4.37, "-1": 7.37, "-2": 11.11}, "formation_energy_with_fermi_level_in_mid_gap_eV": 3.82, "growth_for_these_energies": {"favours_the_defect": "most", "chemical_potentials_from_elements_at_0_K_eV": {"C": 0.0, "O": -3.0}, "in_equilibrium_with": ["elemental C", "elemental Ge", "solid Sr₂GeO₄ from the Materials Project"]}, "unpaired_electrons": {"+4": 0, "+2": null, "+1": null, "0": 0, "-1": 1, "-2": 0}}, "ground_state": {"method": "r²SCAN", "program": "our DFT code", "energy_above_hull_meV_per_atom": 0, "magnetic_order": "none"}, "notes_on_the_results": {"notes": ["Aligned by the mean electrostatic potential, HSE06's valence-band top lies 0.80 eV below r²SCAN's, and its conduction-band bottom 0.31 eV above r²SCAN's, whose gap is 4.14 eV with the supercell's settings. Unless it is said below, a deep level stays put while those edges move, so its depth changes by that edge's shift.", "The formation energies and levels are from single points in our DFT code with r²SCAN, at the same k-point, on the structures that VASP relaxed: the perfect cell's and the defect's at charges of +4, +3, +2, +1, 0, −1 and −2. The elements' energies are our DFT code's too, as the chemical potentials are. The structures, the spins, the orbitals that decide which states count and the relaxation that follows a capture are VASP's. So are r²SCAN's own gap and band edges above, and the energy by which the perfect crystal traps a carrier, which therefore compares only roughly with the energies here.", "The level (+4/+2) takes more than one electron at once (negative U), and there the charge +3 lies 0.41 eV higher.", "At a charge of −2, it has 3 Ge at 1.87 to 2.01 Å and 1 Sr at 2.70 Å, where O had 2 Ge at 1.78 to 1.82 Å and 1 Sr at 2.64 Å, and lies 0.6 Å off the site. At a charge of −1, with one unpaired electron and 66% of the atoms' spin on one C, it has 3 Ge at 1.91 to 2.13 Å and 1 Sr at 2.83 Å, where O had 2 Ge at 1.78 to 1.82 Å and 1 Sr at 2.64 Å, and lies 0.7 Å off the site. At a charge of 0, it has 1 O at 1.54 Å, 2 Ge at 1.91 to 1.95 Å and 1 Sr at 2.80 Å, where O had 2 Ge at 1.78 to 1.82 Å and 1 Sr at 2.64 Å, and lies 0.7 Å off the site, and one O atom has moved 1.3 Å towards the defect's site. At a charge of +1, with one unpaired electron and 66% of the atoms' spin on one C, one Ge and one O, it has 2 O at 1.29 to 1.48 Å, where O had 2 Ge at 1.78 to 1.82 Å and 1 Sr at 2.64 Å (of which 1 Sr is now 4.01 Å away and 2 Ge are now 2.10 to 2.21 Å away), and lies 1.5 Å off the site, and one Ge atom has moved 1.2 Å off its site. At a charge of +2, it has 2 O at 1.28 to 1.44 Å, where O had 2 Ge at 1.78 to 1.82 Å and 1 Sr at 2.64 Å (of which 1 Sr is now 3.97 Å away and 2 Ge are now 2.06 to 2.29 Å away), and lies 1.4 Å off the site, and one Ge atom has moved 1.4 Å off its site.", "O₂ is taken as no richer than at 1000 K and 1 bar, and all else is at 0 K. With the Fermi level near enough to the valence-band top its energy is below zero, so it would form until it had pushed the Fermi level back.", "The size correction reaches 2.7 eV, so the energy at a charge of +4 and +3 is less sure. The charges +1 and 0 came out stable by no more than this method's error, so they may not all be stable. Its structure at a charge of +4 isn't described here, and may differ by bonds that are broken or made. No charge more positive than +4 was calculated, though it may reach one, so a level may be missing, and the formation energy too high. Only the nearest neighbours are listed, so longer bonds may be left out. HSE06 often makes so wide a gap too narrow, by a few tenths of an eV or, in the widest, by over 2 eV, so levels may lie further from one edge or both than is given, and one just inside the true gap may be missed. The edges' error also passes into the formation energies of charged states, and of those with a shallow or localised carrier.", "With two or more holes, this defect may have a lower structure than the search found, since the atoms around it can then bond or move in more ways than were tried. So the values that this is likeliest to change aren't given, and the others are for the structures that were found."]}, "run_times": {"this_property": ["Our DFT code, r²SCAN single point (60 atoms, 12 k-points): 23 s on 4 vCPUs (Intel Xeon 6975P-C).", "Our DFT code, HSE06 single point with band energies (60 atoms, 8 k-points, bands at 1 k-point): 7.6 min on 32 vCPUs (Intel Xeon).", "Our DFT code, r²SCAN single point with band energies (60 atoms, 24 k-points, bands at 4 k-points): 90 s on 4 vCPUs (Intel Xeon 6975P-C).", "Our DFT code, r²SCAN DFPT Γ-point phonons, permittivity and Born charges with their ground state (60 atoms, 12 k-points, further k-points of its own for the field's response): 6.8 min on 16 vCPUs (AMD EPYC).", "pydefect, finite-size charge corrections, 30 runs: 2 to 5 s each on 4 vCPUs, summing to 69 s.", "Our DFT code, r²SCAN single point, 8 runs (120 atoms, 1 k-point): from 2.7 min (charged cell) to 6.1 min (spin-polarised, charged cell) on 4 vCPUs (Intel Xeon), summing to 33 min.", "Its runs, timed or not, include those on the perfect crystal, and any on an element, but not those behind its hull of competing phases."]}}